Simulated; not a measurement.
{"formula": "Ti3Pd2Cu", "space_group": "Cmmm", "property": "magnetic ground state among collinear orders", "method": {"name": "r²SCAN", "program": "dft", "known_error": "On metals with no moment on V to Ni or in an f shell in our tests, it told rightly whether a magnet has a net moment or is an antiferromagnet in 4 of 7, gave moments to 7 of 18 that have no magnetic order, and made weak magnets' moments several times too large. Its competing phases and elements may have used any of our builds. Put on one zero, their energies agreed within 0.13 meV per atom in nine of ten, but about one magnetic run in fifty ended in another state."}, "notes": ["The moments are spins alone, and a site's is that within a sphere whose radius is about 0.4 of its atom's shortest bond.", "A label such as Ti1 counts that element's sites, in the structure's order.", "r²SCAN can give a metal moments that are too large, or that the real one lacks, and can choose the wrong order."], "caution": "Some of these results are doubtful; see the notes after them.", "values": {"magnetic_order": "antiferromagnetic", "kind_of_order_is_decided_in_this_method": true, "net_moment_μB_per_formula_unit": 0.0, "site_moments_μB": {"Ti1": [0.65, -0.65], "Ti2": [0.65, -0.65]}, "list_of_orders": [{"order": "the ground state's order (spins opposed in none of the Ti1–Ti2 pairs at 2.76 Å, none of the Ti2–Ti2 pairs at 2.83 Å, all of the Ti1–Ti1 pairs at 3.88 Å, 2/3 of the Ti2–Ti2 pairs at 3.88 Å, none of the Ti1–Ti1 pairs at 3.92 Å and none of the Ti2–Ti2 pairs at 3.92 Å)", "energy_meV_per_magnetic_atom": -3.5}, {"order": "parallel spins", "energy_meV_per_magnetic_atom": 0}, {"order": "spins opposed in none of the Ti1–Ti2 pairs at 2.76 Å, all of the Ti2–Ti2 pairs at 2.83 Å, all of the Ti1–Ti1 pairs at 3.88 Å, 2/3 of the Ti2–Ti2 pairs at 3.88 Å, none of the Ti1–Ti1 pairs at 3.92 Å and none of the Ti2–Ti2 pairs at 3.92 Å", "energy_meV_per_magnetic_atom": 10.5}, {"order": "spins opposed in all of the Ti1–Ti2 pairs at 2.76 Å, none of the Ti2–Ti2 pairs at 2.83 Å, all of the Ti1–Ti1 pairs at 3.88 Å, 2/3 of the Ti2–Ti2 pairs at 3.88 Å, none of the Ti1–Ti1 pairs at 3.92 Å and none of the Ti2–Ti2 pairs at 3.92 Å (0.4 μB on Ti)", "energy_meV_per_magnetic_atom": 31}]}, "structure": {"cell": {"a": 3.923, "b": 11.841, "c": 3.876}, "sites": [["Ti", "2a", 0, 0, 0], ["Ti", "4i", 0, 0.336, 0], ["Pd", "4j", 0, 0.1638, 0.5], ["Cu", "2c", 0.5, 0, 0.5]], "relaxed_in": "r²SCAN", "starting_structure": "a calculated one from the Alexandria database"}, "ground_state": {"method": "r²SCAN", "program": "dft", "energy_above_hull_meV_per_atom": 66}, "notes_on_the_results": {"notes": ["By their coarse meshes of k-points, the list's energies can be several meV off.", "Spins are parallel out to 2.83 Å, and opposed in all of the Ti1–Ti1 pairs at 3.88 Å and in 2/3 of the Ti2–Ti2 pairs at 3.88 Å. The spins form alternating (001) layers, 3.9 Å apart.", "This is the lowest state found from 15 collinear starts. The list's distances and energies, per Ti, are from rougher runs with fewer k-points, on the structure relaxed from parallel spins. With the full k-points, and relaxed only where that promised a gain, this state lies 5.2 meV per Ti below parallel spins. Relaxing this order promised next to no gain, so its structure is the one to which the parallel start relaxed. The list leaves out further states, from +13.3 up."]}}